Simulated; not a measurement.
{"material": "In(101) on LaAlO₃(11−20) (rhombohedral perovskite structure)", "family": "metal films on oxides and halides", "design": {"metal": "In(101)", "substrate": "LaAlO3(11-20)"}, "interface": "In(101) on LaAlO₃(11−20) (rhombohedral perovskite structure)", "metal_structure": "body-centred tetragonal", "model": "A clean film on a clean face, at 0 K. It is strained to a common cell with at least six of its atoms to a layer, and never to a smaller one or a multiple of that, even where the two lattices match, so it usually meets the face at many different sites. The work of adhesion is the work to part them, or twice the metal's surface energy if that is less. The contact angle follows from it by the Young–Dupré equation.", "method": "r²SCAN+rVV10 with PAW at 450 eV, in the DFT code. The learned potential PET-MAD searched for the face's reconstruction and the film's placing, and DFT relaxed the lowest that it found, with the ceramic's lower half held and the film's outer layers rigid. There is no dipole correction. Each material's crystal and surface energy, and an insulator's band edges, were calculated once beforehand, and aren't among this design's timed runs.", "check_against_measurements": {"summary": "The work of adhesion was compared with published wetting, mostly read at second hand (Harding 1970, Ogino 1973, Li 1992, Gladkikh 2015, and others). Nearly all is of liquid drops, whose works were divided by 0.78, the median ratio of the liquids' measured tensions to the calculated surface energies. On 46 pairs, changes were 0.73 J/m² off, against 0.84 for predicting none, but changes of substrate alone were no better than predicting none, and Fe, Co and Ni on silica came out about 1 J/m² too low. So the least change is supported only for a change of metal. A single contact angle, fitted to all pairs, does better, at 0.60. Pairs that reacted in the laboratory were left out, though some are allowed here, such as Ti on MgO. The angle was not scored, and the height and the barrier are unchecked. Three pairs that were found later, on Y₂O₃ and BaTiO₃, were missed by 0.4 to 0.6 J/m², and leave those figures nearly as they are. Only 16 of the listed crystals were compared, so the rest are unchecked, as are films of Sb, Bi and compounds.", "properties": {"work of adhesion": {"bar": "missed, with an error in a change of 0.73 J/m² where at most 0.45 was allowed, and 73% of signs right where 80% were needed", "least_change_taken_as_resolved": "0.8 J/m²"}}, "failed": {"a work of adhesion's change between two substrates": "an error in a change of 0.68 J/m², against a bar of 0.45 and 0.60 for predicting no change"}}, "caution": "Some of these results are doubtful; see the notes after them.", "work_of_adhesion_J_per_m2": 0.67, "work_to_part_J_per_m2": 0.67, "work_to_part_before_sides_relax_J_per_m2": 0.83, "work_to_part_by_PET_MAD_J_per_m2": 0.49, "given_back_as_sides_relax_J_per_m2": {"film": 0.08, "ceramic": 0.07}, "contact_angle_degrees": 72, "metal_surface_energy_J_per_m2": 0.52, "ceramic_surface_energy_mean_of_both_faces_J_per_m2": 1.86, "first_layer_above_highest_ceramic_atom_angstrom": 2.29, "first_layer_to_nearest_ceramic_atom": {"In–O": {"least_angstrom": 2.24, "mean_angstrom": 2.95, "film_atoms": 13, "film_atoms_near_the_least": 6, "near_means_within_angstrom": 0.35}, "In–La": {"least_angstrom": 3.49, "mean_angstrom": 3.72, "film_atoms": 13, "film_atoms_near_the_least": 9, "near_means_within_angstrom": 0.35}, "In–Al": {"least_angstrom": 3.4, "mean_angstrom": 3.81, "film_atoms": 13, "film_atoms_near_the_least": 7, "near_means_within_angstrom": 0.35}}, "in_the_top_angstrom_of_a_cell_of_the_bare_face": "3 O and 2 La", "area_angstrom2": 121.3, "film_principal_strains": [0.0556, -0.0699], "angle_as_laid_between_film_shortest_in_plane_bond_and_face_shortest_repeat_degrees": 35.2, "k_mesh": [5, 1, 1], "electron_barrier_with_HSE06_edges_eV": 1.25, "ceramic_HSE06_gap_on_its_mesh_eV": 5.29, "barrier_range_over_the_middle_atoms_eV": 0.32, "barrier_definition": "The bulk's HSE06 conduction edge, lined up on the electrostatic potential at the slab's middle atoms, less the slab's r²SCAN+rVV10 Fermi level. The range is the span of those atoms' line-ups. That span is between single sites of a thin, relaxed slab, and isn't the mean's error. In 173 test designs the innermost atoms alone moved the mean by at most about 0.25 eV.", "bulk_HSE06_and_r2SCAN_edges_seconds_on_16_CPUs": 36, "crystals": ["LaAlO₃ is indexed in R-3c, with a = 5.353 Å, c = 13.077 Å, as DFT relaxed it. It started from the Crystallography Open Database's entry 1521190, which PET-MAD relaxed first."], "structure_relaxed_by_PET_MAD": {"cell_angstrom": [[-0.014, 5.344, 0.0], [-22.691, 0.0, 0.0], [0.0, 0.0, 31.777]], "elements": ["O", "O", "O", "O", "O", "O", "O", "O", "O", "La", "La", "La", "La", "La", "La", "Al", "Al", "Al", "Al", "Al", "Al", "O", "O", "O", "O", "O", "O", "O", "O", "O", "O", "O", "O", "O", "O", "O", "O", "O", "O", "La", "La", "La", "La", "La", "La", "Al", "Al", "Al", "Al", "Al", "Al", "O", "O", "O", "O", "O", "O", "O", "O", "O", "O", "O", "O", "O", "O", "O", "O", "O", "O", "La", "La", "La", "La", "La", "La", "Al", "Al", "Al", "Al", "Al", "Al", "O", "O", "O", "O", "O", "O", "O", "O", "O", "O", "O", "O", "O", "O", "O", "O", "O", "O", "La", "La", "La", "La", "La", "La", "Al", "Al", "Al", "Al", "Al", "Al", "O", "O", "O", "O", "O", "O", "O", "O", "O", "In", "In", "In", "In", "In", "In", "In", "In", "In", "In", "In", "In", "In", "In", "In", "In", "In", "In", "In", "In", "In", "In", "In", "In", "In", "In", "In", "In", "In", "In", "In", "In", "In", "In", "In", "In", "In", "In", "In", "In", "In", "In", "In", "In", "In", "In", "In", "In", "In", "In", "In", "In"], "positions_angstrom": [[-3.806, 1.671, 5.5], [-11.37, 1.671, 5.5], [-18.934, 1.671, 5.5], [-7.553, 3.668, 5.5], [-15.117, 3.668, 5.5], [-22.68, 3.668, 5.5], [-1.905, 5.341, 6.412], [-9.469, 5.341, 6.412], [-17.032, 5.341, 6.412], [-1.898, 2.67, 6.418], [-9.462, 2.67, 6.418], [-17.026, 2.67, 6.418], [-5.68, 2.669, 6.457], [-13.243, 2.669, 6.457], [-20.807, 2.669, 6.457], [-0.032, 5.124, 6.594], [-7.596, 5.124, 6.594], [-15.159, 5.124, 6.594], [-3.764, 0.216, 6.594], [-11.328, 0.216, 6.594], [-18.892, 0.216, 6.594], [-5.687, 5.342, 6.539], [-13.251, 5.342, 6.539], [-20.814, 5.342, 6.539], [-3.74, 3.911, 7.615], [-11.304, 3.911, 7.615], [-18.868, 3.911, 7.615], [-0.057, 1.429, 7.616], [-7.62, 1.429, 7.616], [-15.184, 1.429, 7.616], [-0.078, 4.144, 8.091], [-7.641, 4.144, 8.091], [-15.205, 4.144, 8.091], [-3.719, 1.197, 8.091], [-11.282, 1.197, 8.091], [-18.846, 1.197, 8.091], [-5.68, 2.671, 9.063], [-13.244, 2.671, 9.063], [-20.807, 2.671, 9.063], [-5.687, 5.342, 9.209], [-13.25, 5.342, 9.209], [-20.814, 5.342, 9.209], [-1.904, 5.342, 9.22], [-9.468, 5.342, 9.22], [-17.032, 5.342, 9.22], [-3.802, 2.677, 9.187], [-11.365, 2.677, 9.187], [-18.929, 2.677, 9.187], [-22.686, 2.665, 9.187], [-7.558, 2.665, 9.187], [-15.122, 2.665, 9.187], [-1.898, 2.671, 9.292], [-9.462, 2.671, 9.292], [-17.026, 2.671, 9.292], [-7.461, 1.261, 10.464], [-15.025, 1.261, 10.464], [-22.589, 1.261, 10.464], [-3.898, 4.082, 10.464], [-11.462, 4.082, 10.464], [-19.026, 4.082, 10.464], [-7.468, 3.933, 10.614], [-15.032, 3.933, 10.614], [-22.596, 3.933, 10.614], [-3.891, 1.41, 10.614], [-11.455, 1.41, 10.614], [-19.019, 1.41, 10.614], [-1.904, 5.335, 11.804], [-9.47, 5.341, 11.805], [-17.03, 5.347, 11.827], [-1.896, 2.672, 11.825], [-9.463, 2.667, 11.826], [-17.024, 2.672, 11.823], [-5.684, 2.668, 11.824], [-13.239, 2.676, 11.837], [-20.811, 2.673, 11.838], [-22.694, 5.351, 11.896], [-7.573, 5.343, 11.871], [-15.11, 5.351, 11.882], [-3.782, -0.012, 11.879], [-11.36, -0.007, 11.891], [-18.936, -0.006, 11.88], [-5.686, 5.338, 12.012], [-13.242, 5.337, 12.029], [-20.821, 5.339, 12.031], [-3.734, 3.872, 13.022], [-11.275, 3.867, 13.017], [-18.861, 3.877, 13.008], [-0.076, 1.479, 13.014], [-7.64, 1.44, 13.023], [-15.176, 1.469, 13.011], [-3.72, 1.184, 13.489], [-11.3, 1.19, 13.495], [-18.889, 1.205, 13.48], [-0.066, 4.158, 13.509], [-7.634, 4.113, 13.465], [-15.156, 4.141, 13.478], [-5.686, 2.641, 14.461], [-13.23, 2.665, 14.519], [-20.811, 2.696, 14.51], [-5.687, 5.322, 14.539], [-13.258, 5.356, 14.654], [-20.787, 5.338, 14.646], [-1.926, 5.327, 14.704], [-9.441, 5.332, 14.644], [-17.027, 5.354, 14.571], [-3.78, 2.798, 14.468], [-11.331, 2.817, 14.468], [-18.896, 2.822, 14.465], [-0.025, 2.529, 14.462], [-7.582, 2.503, 14.474], [-15.143, 2.532, 14.462], [-1.902, 2.685, 14.637], [-9.462, 2.632, 14.644], [-17.019, 2.668, 14.571], [-7.508, 1.081, 15.631], [-15.142, 1.118, 15.619], [-22.67, 1.109, 15.623], [-3.887, 4.194, 15.638], [-11.357, 4.258, 15.614], [-18.881, 4.236, 15.618], [-14.474, 4.023, 18.057], [-15.892, 6.701, 17.76], [-17.886, 4.036, 17.736], [-19.36, 6.729, 18.019], [-21.111, 9.326, 18.317], [-22.654, 6.631, 17.837], [-24.292, 9.267, 18.259], [-25.958, 6.598, 18.045], [-27.551, 9.215, 17.702], [-29.285, 6.531, 17.705], [-30.876, 9.117, 17.985], [-33.864, 4.3, 17.846], [-12.473, 6.95, 18.25], [-14.195, 8.054, 20.872], [-15.9, 5.261, 20.788], [-17.683, 7.769, 20.784], [-19.332, 4.987, 20.789], [-21.192, 7.463, 20.902], [-22.99, 4.677, 20.958], [-24.816, 7.161, 20.895], [-26.628, 9.664, 20.732], [-28.336, 6.819, 20.897], [-30.176, 9.27, 21.015], [-31.561, 6.352, 19.759], [-33.355, 8.414, 20.9], [-12.32, 5.563, 20.961], [-12.889, 9.287, 23.578], [-14.628, 6.41, 23.578], [-16.379, 8.876, 23.578], [-18.117, 5.999, 23.578], [-19.869, 8.465, 23.578], [-21.607, 5.588, 23.578], [-23.359, 8.054, 23.578], [-25.097, 5.177, 23.578], [-26.849, 7.643, 23.578], [-28.587, 4.766, 23.578], [-30.339, 7.232, 23.578], [-32.077, 4.355, 23.578], [-33.829, 6.821, 23.578], [-14.792, 4.522, 26.277], [-16.544, 6.988, 26.277], [-18.296, 9.455, 26.277], [-20.034, 6.577, 26.277], [-21.786, 9.044, 26.277], [-23.524, 6.166, 26.277], [-25.276, 8.633, 26.277], [-27.014, 5.755, 26.277], [-28.766, 8.222, 26.277], [-30.504, 5.344, 26.277], [-32.255, 7.81, 26.277], [-33.994, 4.933, 26.277], [-13.054, 7.4, 26.277]]}, "structure_relaxed_by_DFT": {"cell_angstrom": [[-0.014, 5.344, 0.0], [-22.691, 0.0, 0.0], [0.0, 0.0, 31.777]], "elements": ["O", "O", "O", "O", "O", "O", "O", "O", "O", "La", "La", "La", "La", "La", "La", "Al", "Al", "Al", "Al", "Al", "Al", "O", "O", "O", "O", "O", "O", "O", "O", "O", "O", "O", "O", "O", "O", "O", "O", "O", "O", "La", "La", "La", "La", "La", "La", "Al", "Al", "Al", "Al", "Al", "Al", "O", "O", "O", "O", "O", "O", "O", "O", "O", "O", "O", "O", "O", "O", "O", "O", "O", "O", "La", "La", "La", "La", "La", "La", "Al", "Al", "Al", "Al", "Al", "Al", "O", "O", "O", "O", "O", "O", "O", "O", "O", "O", "O", "O", "O", "O", "O", "O", "O", "O", "La", "La", "La", "La", "La", "La", "Al", "Al", "Al", "Al", "Al", "Al", "O", "O", "O", "O", "O", "O", "O", "O", "O", "In", "In", "In", "In", "In", "In", "In", "In", "In", "In", "In", "In", "In", "In", "In", "In", "In", "In", "In", "In", "In", "In", "In", "In", "In", "In", "In", "In", "In", "In", "In", "In", "In", "In", "In", "In", "In", "In", "In", "In", "In", "In", "In", "In", "In", "In", "In", "In", "In", "In", "In", "In"], "positions_angstrom": [[-3.806, 1.671, 5.5], [-11.37, 1.671, 5.5], [-18.934, 1.671, 5.5], [-7.553, 3.668, 5.5], [-15.117, 3.668, 5.5], [-22.68, 3.668, 5.5], [-1.905, 5.341, 6.412], [-9.469, 5.341, 6.412], [-17.032, 5.341, 6.412], [-1.898, 2.67, 6.418], [-9.462, 2.67, 6.418], [-17.026, 2.67, 6.418], [-5.68, 2.669, 6.457], [-13.243, 2.669, 6.457], [-20.807, 2.669, 6.457], [-0.032, 5.124, 6.594], [-7.596, 5.124, 6.594], [-15.159, 5.124, 6.594], [-3.764, 0.216, 6.594], [-11.328, 0.216, 6.594], [-18.892, 0.216, 6.594], [-5.687, 5.342, 6.539], [-13.251, 5.342, 6.539], [-20.814, 5.342, 6.539], [-3.74, 3.911, 7.615], [-11.304, 3.911, 7.615], [-18.868, 3.911, 7.615], [-0.057, 1.429, 7.616], [-7.62, 1.429, 7.616], [-15.184, 1.429, 7.616], [-0.078, 4.144, 8.091], [-7.641, 4.144, 8.091], [-15.205, 4.144, 8.091], [-3.719, 1.197, 8.091], [-11.282, 1.197, 8.091], [-18.846, 1.197, 8.091], [-5.68, 2.671, 9.063], [-13.244, 2.671, 9.063], [-20.807, 2.671, 9.063], [-5.687, 5.342, 9.209], [-13.25, 5.342, 9.209], [-20.814, 5.342, 9.209], [-1.904, 5.342, 9.22], [-9.468, 5.342, 9.22], [-17.032, 5.342, 9.22], [-3.802, 2.677, 9.187], [-11.365, 2.677, 9.187], [-18.929, 2.677, 9.187], [-22.686, 2.665, 9.187], [-7.558, 2.665, 9.187], [-15.122, 2.665, 9.187], [-1.898, 2.671, 9.292], [-9.462, 2.671, 9.292], [-17.026, 2.671, 9.292], [-7.461, 1.261, 10.464], [-15.025, 1.261, 10.464], [-22.589, 1.261, 10.464], [-3.898, 4.082, 10.464], [-11.462, 4.082, 10.464], [-19.026, 4.082, 10.464], [-7.468, 3.933, 10.614], [-15.032, 3.933, 10.614], [-22.596, 3.933, 10.614], [-3.891, 1.41, 10.614], [-11.455, 1.41, 10.614], [-19.019, 1.41, 10.614], [-1.901, 5.34, 11.772], [-9.472, 5.353, 11.777], [-17.032, 5.347, 11.796], [-1.897, 2.67, 11.856], [-9.459, 2.669, 11.865], [-17.024, 2.672, 11.856], [-5.684, 2.668, 11.856], [-13.236, 2.672, 11.862], [-20.807, 2.67, 11.864], [-22.694, 5.344, 11.9], [-7.576, 5.347, 11.887], [-15.118, 5.347, 11.892], [-3.783, -0.005, 11.887], [-11.36, -0.0, 11.899], [-18.932, -0.004, 11.891], [-5.686, 5.34, 12.008], [-13.249, 5.338, 12.013], [-20.818, 5.341, 12.019], [-3.716, 3.869, 13.006], [-11.282, 3.864, 12.999], [-18.86, 3.865, 13.002], [-0.075, 1.48, 13.0], [-7.634, 1.466, 13.019], [-15.182, 1.481, 13.0], [-3.711, 1.196, 13.456], [-11.318, 1.197, 13.471], [-18.879, 1.207, 13.461], [-0.071, 4.149, 13.483], [-7.653, 4.13, 13.441], [-15.178, 4.145, 13.464], [-5.675, 2.663, 14.424], [-13.238, 2.678, 14.486], [-20.817, 2.692, 14.481], [-5.697, 5.332, 14.555], [-13.26, 5.354, 14.654], [-20.785, 5.33, 14.658], [-1.931, 5.326, 14.707], [-9.432, 5.362, 14.686], [-17.039, 5.348, 14.615], [-3.777, 2.808, 14.463], [-11.337, 2.83, 14.459], [-18.901, 2.824, 14.478], [-0.026, 2.515, 14.454], [-7.585, 2.534, 14.494], [-15.146, 2.528, 14.464], [-1.896, 2.683, 14.608], [-9.48, 2.616, 14.593], [-17.022, 2.673, 14.568], [-7.483, 1.111, 15.625], [-15.14, 1.112, 15.604], [-22.663, 1.1, 15.607], [-3.882, 4.213, 15.614], [-11.358, 4.264, 15.595], [-18.906, 4.243, 15.608], [-14.394, 4.037, 17.997], [-15.858, 6.723, 17.79], [-17.808, 4.05, 17.808], [-19.32, 6.761, 17.958], [-21.084, 9.374, 18.301], [-22.648, 6.662, 17.836], [-24.281, 9.298, 18.17], [-25.91, 6.66, 17.92], [-27.488, 9.295, 17.726], [-29.156, 6.604, 17.718], [-30.711, 9.155, 17.617], [-33.704, 4.227, 17.848], [-12.405, 6.908, 18.15], [-14.177, 8.031, 20.727], [-15.975, 5.222, 20.682], [-17.748, 7.776, 20.684], [-19.413, 5.028, 20.71], [-21.333, 7.443, 20.755], [-23.129, 4.676, 20.82], [-24.962, 7.17, 20.748], [-26.777, 9.7, 20.697], [-28.464, 6.895, 20.794], [-30.225, 9.4, 20.743], [-31.606, 6.421, 19.393], [-33.274, 8.388, 20.784], [-12.242, 5.551, 20.801], [-12.85, 9.303, 23.3], [-14.588, 6.426, 23.3], [-16.34, 8.892, 23.3], [-18.078, 6.015, 23.3], [-19.83, 8.481, 23.3], [-21.568, 5.604, 23.3], [-23.32, 8.07, 23.3], [-25.058, 5.193, 23.3], [-26.81, 7.659, 23.3], [-28.548, 4.782, 23.3], [-30.299, 7.248, 23.3], [-32.038, 4.371, 23.3], [-33.789, 6.837, 23.3], [-14.753, 4.538, 25.999], [-16.504, 7.005, 25.999], [-18.256, 9.471, 25.999], [-19.994, 6.594, 25.999], [-21.746, 9.06, 25.999], [-23.484, 6.182, 25.999], [-25.236, 8.649, 25.999], [-26.974, 5.772, 25.999], [-28.726, 8.238, 25.999], [-30.464, 5.36, 25.999], [-32.216, 7.827, 25.999], [-33.954, 4.949, 25.999], [-13.015, 7.416, 25.999]]}, "notes_on_the_results": {"warnings": ["The first layer's atoms have moved sideways against one another by 0.8 Å in rms, so that layer has turned or rearranged under the rest of the film, and the results are for that structure. In PET-MAD this placing takes 0.49 J/m² to part, against a median of 0.48 for all 16."]}, "run_times": ["search of a film's placings with PET-MAD (172 atoms): 156 s on 16 vCPUs (AMD EPYC).", "r²SCAN+rVV10 relaxation of a slab, 5 runs (52 to 172 atoms): 46 to 446 s each on 16 vCPUs (AMD EPYC, Intel Xeon).", "r²SCAN+rVV10 levels of a slab (172 atoms): 88 s on 16 vCPUs (AMD EPYC)."]}